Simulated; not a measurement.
{"formula": "Cu3Au4Zn2", "space_group": "C2/m", "property": "Bader charges", "method": {"name": "r²SCAN, with Bader's analysis of the density", "program": "our DFT code", "known_error": "In our tests on over 100 crystals, our DFT code's and VASP's mean charges of an element differed by 0.01 e in the median, and by about 0.3 e at most, in perchlorates, where our DFT code's match a calculation with all the electrons."}, "notes": ["Sites are numbered by element in the order of the structure's list, and are given only where an element's atoms differ by 0.05 e or more.", "A Bader charge is not an oxidation state: in a salt it's usually smaller, and in an alloy it also counts how the atoms share the space.", "Our own script averages the atoms' charges, and gives any maximum of the density on a bond between two like atoms of a non-metal or metalloid to those atoms.", "Electrons between the atoms, as in an electride, count as an atom's unless the density has a maximum there.", "The values leave out spin–orbit coupling."], "values": {"mean_charges_e": {"Cu": 0.25, "Au": -0.48, "Zn": 0.59}, "charges_of_unlike_sites_e": {"Cu1": 0.32, "Cu2": 0.21, "Au1": -0.51, "Au2": -0.45}, "mean_basin_volumes_Å3": {"Cu": 11.6, "Au": 18.7, "Zn": 11.2}}, "structure": {"cell": {"a": 8.409, "b": 3.97, "c": 8.176, "beta": 104.59}, "sites": [["Cu", "2a", 0, 0, 0], ["Cu", "4i", 0.3397, 0, 0.4536], ["Au", "4i", 0.0157, 0, 0.3331], ["Au", "4i", 0.3352, 0, 0.1118], ["Zn", "4i", 0.3209, 0, 0.7672]], "relaxed_in": "r²SCAN", "starting_structure": "a calculated one from the Alexandria database"}, "ground_state": {"method": "r²SCAN", "program": "our DFT code", "energy_above_hull_meV_per_atom": 3, "magnetic_order": "none"}, "run_times": {"this_property": ["Our DFT code, r²SCAN single point with Bader charges (9 atoms, 675 k-points): 19 s on 16 vCPUs (AMD EPYC)."]}}